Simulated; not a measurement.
{"formula": "CeMg2Ag4", "space_group": "I4/mmm", "property": "magnetic ground state among collinear orders", "method": {"name": "r²SCAN", "program": "dft", "known_error": "On compounds of Ce, Yb and the actinides in our tests, it told rightly whether a magnet has a net moment or is an antiferromagnet in 29 of 41, and gave moments to 30 of 43 that have no magnetic order. Its competing phases and elements may have used any of our builds. Put on one zero, their energies agreed within 0.13 meV per atom in nine of ten, but about one magnetic run in fifty ended in another state."}, "notes": ["The moments are spins alone, and a site's is that within a sphere whose radius is about 0.4 of its atom's shortest bond.", "r²SCAN leaves the 4f electron of trivalent Ce at the Fermi level, which can make an insulator a metal. A partly filled 4f shell has several states in r²SCAN, and a calculation can end in one that is up to 0.1 eV per atom above the lowest.", "r²SCAN can give a metal moments that are too large, or that the real one lacks, and can choose the wrong order.", "The moment on Ce is the spin alone, without the orbital moment, which opposes the spin and is usually larger."], "caution": "Some of these results are doubtful; see the notes after them.", "values": {"magnetic_order": "antiferromagnetic", "kind_of_order_is_decided_in_this_method": true, "net_moment_μB_per_formula_unit": 0.0, "site_moments_μB": {"Ce": [1.04, -1.04]}, "list_of_orders": [{"order": "the ground state's order (spins opposed in all of the Ce–Ce pairs at 5.64 Å, half at 5.78 Å and half at 7.14 Å)", "energy_meV_per_magnetic_atom": -108}, {"order": "spins opposed in all of the Ce–Ce pairs at 5.64 Å, half at 5.78 Å and all at 7.14 Å", "energy_meV_per_magnetic_atom": -63}, {"order": "spins opposed in all of the Ce–Ce pairs at 5.64 Å, half at 5.78 Å and none at 7.14 Å", "energy_meV_per_magnetic_atom": -3.9}, {"order": "spins opposed in none of the Ce–Ce pairs at 5.64 Å, all at 5.78 Å and none at 7.14 Å", "energy_meV_per_magnetic_atom": -1.9}, {"order": "parallel spins", "energy_meV_per_magnetic_atom": 0}]}, "structure": {"cell": {"a": 7.139, "c": 5.645}, "sites": [["Ce", "2a", 0, 0, 0], ["Mg", "4d", 0, 0.5, 0.25], ["Ag", "8h", 0.3051, 0.3051, 0]], "relaxed_in": "r²SCAN", "starting_structure": "a calculated one, made by putting other elements into a structure from the Materials Project or the Crystallography Open Database and relaxing it with the learned potential PET-OMat"}, "ground_state": {"method": "r²SCAN", "program": "dft", "energy_above_hull_meV_per_atom": 0}, "notes_on_the_results": {"notes": ["By their coarse meshes of k-points, the list's energies can be several meV off.", "Spins are opposed in all of the Ce–Ce pairs at 5.64 Å and in half at 5.78 Å. The spins form alternating (101) layers, 4.4 Å apart.", "This is the lowest state found from seven collinear starts. The list's distances and energies, per Ce, are from rougher runs with fewer k-points, on the structure relaxed from parallel spins. With the full k-points, and relaxed only where that promised a gain, this state lies 21 meV per Ce below parallel spins. Relaxing this order promised next to no gain, so its structure is the one to which the parallel start relaxed. The list leaves out further states, from +2.1 up.", "The list's differences are far larger than the final runs', so its states probably have other fillings of the orbitals, and those differences aren't couplings of the spins."]}}